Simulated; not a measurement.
{"formula": "KZr(HPO4)(PO4)", "space_group": "P2/c", "property": "point defect", "of": {"defect": "K on Zr's site"}, "method": {"name": "r²SCAN supercell at one k-point, searched from several starting structures in PBEsol, corrected for its size, and set against HSE06's band edges", "program": "VASP 6.6.1, with our DFT code for the band edges and the permittivity, and pydefect 0.10.1 for the correction"}, "notes": ["Charges from +3 to −3 were calculated, in a supercell of 104 atoms whose images lie 10.7 Å apart. There, at one mean-value k-point, away from Γ, VASP relaxed 20 defect structures with PBEsol, and then, with r²SCAN, the best at each charge that the defect held. A relaxation stops, often at its first step in the second functional, once it is predicted to gain under 4 meV more in the first or 8 meV in the second, and that gain is counted. One that runs out of steps may have up to 50 meV left. The size correction (after Kumagai and Oba) uses a static permittivity of 7.7 to 8.5 by axis.", "This K has no valence electron left to give once the defect's charge is −3, so at −1 and +1 the further holes are on the host's atoms. Only the nearest neighbours are listed, so longer bonds may be left out.", "The remaining notes are on the crystal's structure and ground state.", "The gap in r²SCAN is typically 20 to 30% too narrow, by our tests."], "caution": "Some of these results are doubtful; see the notes after them.", "values": {"stable_charges": null, "transition_levels": null, "formation_energy_with_fermi_level_at_valence_band_top_eV": null, "formation_energy_with_fermi_level_in_mid_gap_eV": null}, "structure": {"cell": {"a": 9.278, "b": 5.382, "c": 16.589, "beta": 114.28}, "sites": [["K", "2e", 0, 0.0244, 0.25], ["K", "2f", 0.5, 0.9381, 0.25], ["Zr", "4g", 0.2527, 0.2256, 0.4982], ["H", "4g", 0.2528, 0.4634, 0.2425], ["P", "4g", 0.1627, 0.2733, 0.111], ["P", "4g", 0.3347, 0.2747, 0.8847], ["O", "4g", 0.0126, 0.2408, 0.4098], ["O", "4g", 0.1942, 0.4925, 0.5698], ["O", "4g", 0.2263, 0.0418, 0.0839], ["O", "4g", 0.254, 0.296, 0.7846], ["O", "4g", 0.2548, 0.2913, 0.2142], ["O", "4g", 0.2639, 0.0554, 0.9161], ["O", "4g", 0.3126, 0.4857, 0.4285], ["O", "4g", 0.4874, 0.2223, 0.5865]], "relaxed_in": "r²SCAN", "starting_structure": "a calculated one from the Materials Project"}, "ground_state": {"method": "r²SCAN", "program": "our DFT code", "energy_above_hull_meV_per_atom": 5, "magnetic_order": "none"}, "notes_on_the_results": {"notes": ["The band edges are HSE06's, by our DFT code, 6.2 eV apart. Aligned by the mean electrostatic potential, HSE06's valence-band top lies 0.81 eV below r²SCAN's, and its conduction-band bottom 0.36 eV above r²SCAN's, whose gap is 5.01 eV with the supercell's settings. Unless it is said below, a deep level stays put while those edges move, so its depth changes by that edge's shift.", "The defect's levels aren't settled, since at a charge of +3, +1, 0, −1 and −2 a run didn't finish or didn't settle.", "The study goes on without counting those runs of the defect, so none of the numbers below is settled. That leaves no calculated state at a charge of +3, though one there may be stable. It may lie far lower, so any formation energy below may be far too high, and any charge beyond those that were calculated is a guess. As the Fermi level rises through the gap, the defect's charge goes from +1 to −1, then −3. (+1/−1) lies 1.60 eV above the valence-band top and 4.58 eV below the conduction-band bottom. It takes more than one electron at once (negative U), and there the charge 0 lies 1.06 eV higher. (−1/−3) lies 2.43 eV above the valence-band top and 3.75 eV below the conduction-band bottom. It takes more than one electron at once (negative U), and there the charge −2 lies 0.14 eV higher.", "At a charge of −3, it has 6 O at 2.55 to 2.72 Å, where Zr had 6 O at 2.03 to 2.11 Å, and 5 O atoms have moved 0.9 to 1.2 Å off their sites. At a charge of −1, it has 6 O at 2.53 to 2.84 Å, where Zr had 6 O at 2.03 to 2.11 Å, and lies 0.3 Å off the site, and 4 O atoms have moved 1.2 to 1.5 Å off their sites, and two O have formed a bond of 1.50 Å. At a charge of +1, it has 6 O at 2.52 to 2.74 Å, where Zr had 6 O at 2.03 to 2.11 Å, and lies 0.4 Å off the site, and 2 O atoms have moved 1.6 Å off their sites, and two O have formed a bond of 1.50 Å.", "Formation energy, not settled: 2.43 eV with the Fermi level in mid-gap (3.63 eV at the valence-band top and −6.83 eV at the conduction-band bottom), under the conditions of growth that favour the defect most, with chemical potentials, counted from the elements at 0 K, of −3.23 eV for K and −9.94 eV for Zr, in equilibrium with O₂ gas at 1000 K and 1 bar, solid KZr₂(PO₄)₃ from the Materials Project and solid KPO₃ from the Materials Project. Under the conditions that favour it least, it costs 1.41 eV more. Where the energy is below zero, the defect would form until it had moved the Fermi level. These energies put the crystal 5 meV per atom above its competing phases of other formulas, which is within the functional's error, so it is taken as level with them, which narrows the chemical potentials' range or fixes them.", "At a charge of −1 the defect can capture an electron from the conduction-band bottom, which frees 3.60 eV. Its luminescence isn't settled, since its levels aren't, so these numbers are only for information. The atoms then move, by 5.4 amu^½ Å in mass-weighted distance, and give 3.63 eV to phonons, which is more than that, so it gives off no light. Of that relaxation, 0.08 eV is the correction for the cell's size, mostly for the ions' polarisation beyond it. The motion and its forces are only those within the cell. By the forces that set off that motion, the phonons' mean energy is 55 meV, and so the Huang–Rhys factor is 66. The two states' parabolas cross 0.00 eV up, which is the classical barrier to capture without light. Any error in HSE06's gap passes into these energies. This capture is at the level (−1/−2), 2.57 eV above the valence-band top and 3.60 eV below the conduction-band bottom. That isn't among the levels above, since the state at a charge of −2 misses being stable by 0.14 eV where it comes nearest. In that state, with one unpaired electron and 81% of the atoms' spin on two O, it has 6 O at 2.55 to 2.82 Å, where Zr had 6 O at 2.03 to 2.11 Å, and 4 O atoms have moved 1.1 to 1.3 Å off their sites.", "At a charge of +3, +1, 0, −1 and −2 at least one starting structure didn't settle, or rearranged the whole cell, and is left out."], "on_the_method": {"known_error": "This sort of defect wasn't checked systematically, but donors' levels deeper than 0.1 eV were 0.4 eV from measured ones on average, and anion vacancies' 0.6 eV; formation energies were 0.5 eV off for Schottky and Frenkel pairs, nearly all in halides, and a like calculation of neutral oxygen vacancies was 0.8 eV off."}}, "run_times": {"this_property": ["Our DFT code, r²SCAN single point (52 atoms, 12 k-points): 11 s on 16 vCPUs (AMD EPYC).", "Our DFT code, HSE06 single point with band energies (52 atoms, 8 k-points, bands at 3 k-points): 2.7 min on 32 vCPUs (AMD EPYC).", "Our DFT code, r²SCAN single point with band energies (52 atoms, 30 k-points, bands at 4 k-points): 17 s on 16 vCPUs (AMD EPYC).", "Our DFT code, r²SCAN DFPT Γ-point phonons, permittivity and Born charges with their ground state (52 atoms, 12 k-points, further k-points of its own for the field's response): 2.7 min on 16 vCPUs (AMD EPYC).", "pydefect, finite-size charge corrections, 19 runs: 2 to 3 s each on 4 vCPUs, summing to 49 s.", "Its runs, timed or not, include those on the perfect crystal, and any on an element, but not those behind its hull of competing phases."]}}